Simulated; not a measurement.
{"step": "Mo((CH3)3CN)2(N(CH3)2)2(NH3)* → Mo((CH3)3CN)2(HN(CH3)2)(N(CH3)2)(NH2)*", "face": "β-Mo₂N(001)", "about": "Part of a network of reactions for the thermal atomic layer deposition of Mo2N on itself. The slab was cut from the crystal at rev-vdW-DF2's lattice (a = 4.244, c = 7.987 Å), and is 10.3 Å thick, with its lowest 67% of atoms held and Mo and N outermost. In rev-vdW-DF2 it had the lowest surface energy of 12 endings with the film's own formula, of 8 low-index faces that aren't polar, each in its smallest cell. In rev-vdW-DF2's tests of this slab with Cl, CO and an adatom, a finer k-mesh than the energies' moved an energy of adsorption by up to 0.03 eV (1.3%), a wider cell (where the site was the same) by 0.01 eV (0.4%), and more held layers by 0.01 eV (0.6%), where the percentages are of those energies' mean size. In rev-vdW-DF2 3.5% of the bulk crystal's phonon modes are imaginary, down to 125i cm⁻¹, so it may distort, though this slab didn't. By that functional's static energies this ending would take up more N wherever the film is stable, so a lone fragment here binds to a face that would probably be partly covered. Vibrations are taken on a rigid slab, so by the reduced mass the stretch of a bond to one of its N, other than H's, can be a quarter or more too low. The film is taken to be this form of the crystal, though it may grow in another, or be amorphous.", "method": "Plane-wave PAW DFT in our DFT code. rev-vdW-DF2 made the structures and vibrations, from starts that learned potentials proposed, and r²SCAN+rVV10, optB88-vdW and RPBE are single points on those structures. optB88-vdW is close kin to rev-vdW-DF2, so their agreement shows little, and RPBE has no dispersion, so it binds large fragments too weakly. A star marks what is adsorbed. Each fragment is alone in its cell on a clean face, where a film that grows is crowded and rough. Energies are electronic, with no zero-point energy unless they say so. The slab is Mo108N54, with its lowest 108 atoms held, in a cell of 1.62 nm² by 27.5 Å, with a dipole correction. Its k-mesh is 2×2 shifted for structures and 2×2 shifted for energies, which are extrapolated from a Gaussian smearing of 0.2 eV. Each energy had a search for lower electronic states. rev-vdW-DF2's also tested for a magnet, and the other methods have spin only where it found one. Wavenumbers are with the slab held still, so by the reduced mass the stretch of a bond to one of its atoms is too low, by up to about half where that atom is much the lighter. Reactants and products are each at their lowest found, and apart, from runs that aren't among those timed here. Atoms count as bonded within 1.22 times the sum of their covalent radii plus 0.1 Å, and hollows of different stacking aren't told apart.", "search": "The learned potential PET-MAD began 18 scans and 40 guesses with the bonds half made, and refined the lowest, which it also tried at 24 other places. Another learned potential climbed from 32 copies of the lowest tops. DFT tried 1 of the lowest paths, and a lower one may exist. Moves between sites and conformers are taken to be faster than the step. One calculator jumped between all these structures, which is the likely cause of any warning on its trajectory's energy.", "known_errors": ["Against 15 barriers of small molecules on Ru, Rh, Ir and NiAl, derived from measurements (three are those of functionals that match molecular beams, one of them RPBE), the mean absolute error was 0.41 eV (46% of the mean size) in rev-vdW-DF2, 0.50 (55%) in r²SCAN+rVV10, 0.35 (39%) in optB88-vdW and 0.16 (18%) in RPBE. On average rev-vdW-DF2 put the 7 from the gas 0.56 eV (77%) too low, the 5 splittings on the surface 0.29 eV (31%) too low and the 3 recombinations 0.28 eV (22%) too high. In rev-vdW-DF2, 29 differences between them of over 0.2 eV (0.87 on average) were 58% off, and 86% had the right sign. So rev-vdW-DF2 missed our pass mark (0.2 eV and 25%, with differences under 50% off and 85% right in sign). RPBE met it. Trends between faces are barely tested. No measured case had a halogen, a precursor or a large ligand, or was on Mo or a silicide.", "In all 26 whole reactions that were checked against tabulated enthalpies (of metal halides, carbonyls and RuO₄), all four methods put the way from the gaseous precursor to the film too far uphill, by a mean 1.6 to 1.9 eV a molecule (47% to 57% of the mean size). Their spread doesn't show this error, and how it's shared among the steps is unknown.", "A random 162 steps were searched again on PET-MAD alone, about three times as hard and from another seed. In rev-vdW-DF2 its top was over 0.1 eV lower (about 14% of a typical barrier) in 24, and that much higher in 11. Only 10 of the lower ones were converged saddles that lead to the products, and those were at most 0.5 eV lower.", "As a test of the program alone, VASP made r²SCAN+rVV10 single points on the same structures for 1099 steps of smaller fragments without spin. Its barriers differed from our DFT code's by a mean 0.004 eV (0.6% of their mean size), and by at most 0.03."], "outcome": "On the lowest proposed path DFT couldn't converge this step's saddle, so the barrier is only an estimate, which may be too high or too low. The top is no stationary point: DFT relaxed it with its reacting coordinates held where PET-MAD's path was highest, and with springs on any other bond within the adsorbate that was about to part. ", "reaction_energy_eV": {"rev-vdW-DF2": 0.08, "r²SCAN+rVV10": 0.1, "optB88-vdW": 0.06, "RPBE": -0.37, "range": "0.47 eV, 308% of their mean size (0.04 eV without RPBE)", "signs": "differ, but only by RPBE's"}, "in_rev-vdW-DF2": {"apart": {"Mo((CH3)3CN)2(N(CH3)2)2(NH3)*": "Mo to 4 Mo; N to 1 Mo (×4); H to 1 Mo", "Mo((CH3)3CN)2(HN(CH3)2)(N(CH3)2)(NH2)*": "Mo to 4 Mo; N to 1 Mo (×4)"}, "at_the_top": {"bonds_to_the_slab_Å": {"Mo1–Mo(s)": [2.83, 2.84, 2.85, 2.85], "H13–Mo(s)": [2.13], "N15–Mo(s)": [2.07], "H19–Mo(s)": [2.13], "N29–Mo(s)": [2.08], "N34–Mo(s)": [2.35], "N43–Mo(s)": [2.16]}, "own_bonds_Å": {"C2–C6": 1.54, "C6–C7": 1.55, "C6–C11": 1.55, "Mo1–N15": 2.02, "C6–N15": 1.49, "C16–C20": 1.55, "C20–C21": 1.55, "C20–C25": 1.54, "Mo1–N29": 2.03, "C20–N29": 1.49, "Mo1–N34": 2.53, "C30–N34": 1.48, "N34–C35": 1.48, "Mo1–N43": 2.19, "C39–N43": 1.47, "N43–C44": 1.47, "Mo1–N48": 2.14, "Mo1–H50": 2.11, "N34–H50": 1.23}, "bader_charge_e": -1.28, "bader_charges_e": {"Mo1": 1.47, "C2": 0.03, "C6": 0.36, "C7": 0.01, "C11": -0.06, "N15": -1.08, "C16": -0.06, "C20": 0.36, "C21": 0.02, "C25": 0.02, "N29": -1.09, "C30": 0.27, "N34": -1.08, "C35": 0.28, "C39": 0.31, "N43": -1.08, "C44": 0.31, "N48": -1.18}, "work_function_eV": {"clean": 4.16, "with_it": 3.04}, "d_band_centre_of_the_bonded_atoms_when_clean_eV": -0.33, "largest_move_of_a_slab_atom_Å": 0.22, "wavenumbers_cm-1": "994i 75 79 82 87 97 105 141 144 151 154 164 174 180 183 204 219 224 226 241 250 254 260 262 270 283 290 291 295 302 307 312 334 342 364 371 374 387 403 406 413 430 444 470 473 488 503 510 525 529 534 556 572 591 636 663 759 765 856 859 869 873 874 884 902 926 929 939 965 968 990 999 1003 1007 1035 1061 1092 1095 1113 1115 1120 1122 1154 1157 1170 1172 1186 1192 1268 1270 1298 1305 1337 1350 1351 1354 1371 1378 1379 1383 1396 1399 1410 1413 1417 1423 1426 1428 1435 1439 1442 1447 1452 1457 1461 1475 1493 1496 1506 1513 1626 2629 2661 2784 2794 2803 2819 2846 2846 2883 2886 2890 2898 2925 2942 2947 2947 2959 2960 2981 2983 2991 2995 3041 3044 3055 3070 3099 3129 3145 3150 3498 3583"}}, "notes": ["Past the top further bonds part, to give Mo((CH3)3CN)2(N(CH3)2)(NH2)* + HN(CH3)2*, so the path doesn't end at the equation's products, and any backward rate follows only from detailed balance."], "doubts": ["Some of these results are doubtful; see the notes after them."], "notes_on_the_results": {"doubts": ["Mo((CH3)3CN)2(N(CH3)2)2(NH3)* had the program's warning on its electronic state: density in vacuum.", "The top had the program's warning on its electronic state: density in vacuum."]}, "run_times": ["a search for a fragment's poses with the learned potential PET-MAD (213 atoms): 3,154 s on 16 vCPUs (Intel Xeon).", "a search for a step's saddles with the learned potential PET-MAD (213 atoms): 1,839 s on 16 vCPUs (Intel Xeon).", "rev-vdW-DF2 search for a saddle and its ends in our DFT code, with the learned potential PET-MAD choosing the steps, 2 runs (213 atoms): 1,905 to 10,918 s each on 16 vCPUs (Intel Xeon).", "rev-vdW-DF2 relaxation of a slab in our DFT code (162 atoms): 446 s on 16 vCPUs (Intel Xeon).", "rev-vdW-DF2 single point on a slab in our DFT code, with a search for lower electronic states, 3 runs (162 to 213 atoms): 73 to 1,422 s each on 16 vCPUs (AMD EPYC, Intel Xeon).", "r²SCAN+rVV10 single point on a slab in our DFT code, with a search for lower electronic states, 2 runs (162 to 213 atoms): 229 to 318 s each on 16 vCPUs (AMD EPYC).", "optB88-vdW single point on a slab in our DFT code, with a search for lower electronic states, 2 runs (162 to 213 atoms): 88 to 406 s each on 16 vCPUs (Intel Xeon).", "RPBE single point on a slab in our DFT code, with a search for lower electronic states, 2 runs (162 to 213 atoms): 68 to 100 s each on 16 vCPUs (AMD EPYC).", "searches for saddles and their ends with a learned potential, and not DFT (213 atoms): 27 s on one shared H100.", "rev-vdW-DF2 force constants of an adsorbate by finite differences in our DFT code, 9 runs (213 atoms): 1,533 to 6,119 s each on 16 vCPUs (AMD EPYC, Intel Xeon)."]}